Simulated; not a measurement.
{"formula": "KInF4", "space_group": "Pnma", "property": "relaxed structure and formation energy", "method": {"name": "r²SCAN", "program": "dft", "known_error": "On oxides and halides in our tests, it missed measured formation enthalpies by 0.07 eV per atom and volumes by 1% on average. Its competing phases and elements may have used any of our builds. Put on one zero, their energies agreed within 0.13 meV per atom in nine of ten, but about one magnetic run in fifty ended in another state."}, "notes": ["A learned potential took the relaxation's first steps, and DFT finished it. No distortion of lower symmetry was looked for, except any that an order of spins or orbitals brings, so the crystal may be unstable against one.", "The hull is built from a list of measured and predicted phases of these elements, in the same method. Most of those were relaxed by a learned potential and then loosely by DFT, which in a few left the potential's cell as it was.", "A label such as K1 counts that element's sites, in the structure's order.", "The formation energy is relative to bcc K, tetragonal In and F₂ molecules.", "The gap of a halide in r²SCAN is typically 25 to 35% too narrow, by our tests."], "values": {"formation_energy_eV_per_atom": -2.936, "energy_above_hull_meV_per_atom": 1, "cohesive_energy_eV_per_atom": 4.06, "band_gap_eV": 5.43, "gap_is_direct": false, "least_direct_gap_eV": 5.46, "density_g_per_cm3": 3.78, "volume_Å3_per_atom": 16.85, "magnetic_order": "none", "dimensions_of_bonding": 3, "is_polar": false, "nearest_neighbours_Å": {"In–F": 2.02, "K–F": 2.66}, "neighbours": {"K1": "7 F (2 at 2.66, 2 at 2.67 and 3 at 2.78 Å)", "K2": "9 F at 2.77 to 3.03 Å", "In": "6 F (2 at 2.02 and 4 at 2.11 Å) [InF₆ octahedron, angles 86 to 94°]", "F1, F2 and F5": "2 In at 2.11 Å (138 to 152° apart) and 1 K at 2.78 to 3.03 Å", "F3 and F4": "1 In at 2.02 Å and 3 K at 2.66 to 2.83 Å"}, "shortest_distances_of_other_pairs_Å": {"K–In": 3.85, "In–In": 3.94}, "lowest_mixture_of_other_formulas": [{"formula": "KIn2F7", "space_group": "Immm", "share_of_atoms": 0.556, "formation_energy_eV_per_atom": -2.902, "structure_is_from": "the Materials Project"}, {"formula": "K2InF5", "space_group": "Pnma", "share_of_atoms": 0.444, "formation_energy_eV_per_atom": -2.983, "structure_is_by_analogy": true}], "energy_above_that_mixture_meV_per_atom": 1}, "structure": {"cell": {"a": 12.473, "b": 7.926, "c": 8.183}, "sites": [["K", "4c", 0.0097, 0.25, 0.1225], ["K", "4c", 0.0304, 0.25, 0.6256], ["In", "8d", 0.2459, 0.5013, 0.373], ["F", "4c", 0.2902, 0.25, 0.3186], ["F", "4c", 0.303, 0.25, 0.9256], ["F", "8d", 0.0879, 0.055, 0.3593], ["F", "8d", 0.0964, 0.0578, 0.89], ["F", "8d", 0.242, 0.0627, 0.6231]], "relaxed_in": "r²SCAN", "before_relaxation": {"source": "a calculated one from the Materials Cloud three-dimensional crystals database, as copied in the data set Massive Atomic Diversity", "space_group": "Pnma", "cell": {"a": 12.505, "b": 7.942, "c": 8.217}, "sites": [["K", "4c", 0.0105, 0.25, 0.123], ["K", "4c", 0.0312, 0.25, 0.6255], ["In", "8d", 0.2462, 0.5013, 0.3732], ["F", "4c", 0.2927, 0.25, 0.3213], ["F", "4c", 0.3049, 0.25, 0.9231], ["F", "8d", 0.0884, 0.0564, 0.3587], ["F", "8d", 0.0963, 0.0588, 0.8911], ["F", "8d", 0.2405, 0.0613, 0.6234]]}}, "notes_on_the_results": {"notes": ["Through its 6 F, In shares corners with 4 In (In–F–In 138 to 152°). That count leaves out K.", "Another structure of this formula, one built by analogy with a form of KTlF₄, in space group P3_121, lies 3 meV per atom below the crystal, which counts as a tie, and its volume is about 12% smaller.", "No moments survive from a start with parallel spins.", "The band gap is indirect, from the zone-boundary point k = (0.5, 0, 0) to Γ. At their nearest, the two edges' k-points lie 0.25 Å⁻¹ apart. The least direct gap lies at Γ. Here k is in the reciprocal axes of the conventional cell."]}, "run_times": {"relaxation_and_ground_state": ["The learned potential PET-MAD, first guess at the structure, which DFT may not use (48 atoms): 18 s on 4 vCPUs (AMD EPYC).", "r²SCAN single point, 2 runs (48 atoms): 18 s (18 k-points, spin-polarised) and 20 s (75 k-points) on 16 vCPUs (AMD EPYC).", "r²SCAN relaxation (48 atoms, 18 k-points, 5 steps): 19 s on 16 vCPUs (AMD EPYC).", "r²SCAN single point with band energies, 4 runs (48 atoms, 18 k-points): from 12 s (bands at 4 k-points) to 36 s (bands at 48 k-points) on 16 vCPUs (AMD EPYC), summing to 80 s.", "Together these used 38 vCPU-minutes."]}}